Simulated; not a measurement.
{"formula": "CrNi14Cu", "space_group": "P4/mmm", "property": "Bader charges", "method": {"name": "r²SCAN, with Bader's analysis of the density", "program": "our DFT code", "known_error": "In our tests on over 100 crystals, our DFT code's and VASP's mean charges of an element differed by 0.01 e in the median, and by about 0.3 e at most, in perchlorates, where our DFT code's match a calculation with all the electrons."}, "notes": ["Sites are numbered by element in the order of the structure's list, and are given only where an element's atoms differ by 0.05 e or more.", "A Bader charge is not an oxidation state: in a salt it's usually smaller, and in an alloy it also counts how the atoms share the space.", "Our own script averages the atoms' charges, and gives any maximum of the density on a bond between two like atoms of a non-metal or metalloid to those atoms.", "Electrons between the atoms, as in an electride, count as an atom's unless the density has a maximum there.", "The remaining notes are on the crystal's structure and ground state.", "r²SCAN puts the magnetic metals Cr, Fe and Co too low in energy beside many of their compounds, so one that has been made can seem unstable, most of all where that element is among its competing phases.", "r²SCAN can give a metal moments that are too large, or that the real one lacks, and can choose the wrong order."], "caution": "The crystal's structure or ground state is in some doubt; see the notes after the results.", "structure": {"cell": {"a": 4.945, "c": 7.007}, "sites": [["Cr", "1a", 0, 0, 0], ["Ni", "1b", 0, 0, 0.5], ["Ni", "1d", 0.5, 0.5, 0.5], ["Ni", "2e", 0, 0.5, 0.5], ["Ni", "2f", 0, 0.5, 0], ["Ni", "8r", 0.2501, 0.2501, 0.254], ["Cu", "1c", 0.5, 0.5, 0]], "relaxed_in": "r²SCAN", "starting_structure": "a calculated one from the Alexandria database"}, "values": {"mean_charges_e": {"Cr": 0.83, "Ni": -0.06, "Cu": 0.06}, "charges_of_unlike_sites_e": {"Ni1": 0.06, "Ni2": -0.03, "Ni3": 0.0, "Ni4": -0.15, "Ni5": -0.08}, "mean_basin_volumes_Å3": {"Cr": 9.7, "Ni": 10.8, "Cu": 10.5}}, "ground_state": {"method": "r²SCAN", "program": "our DFT code", "energy_above_hull_meV_per_atom": 34, "magnetic_order": "ferrimagnetic", "kind_of_order_is_decided_in_this_method": false}, "notes_on_the_results": {"notes": ["The remaining notes are on the crystal's structure and ground state.", "The magnetic order is undecided, since the lowest states are too close to rank with confidence."]}, "run_times": {"this_property": ["Our DFT code, r²SCAN single point with Bader charges (16 atoms, 1,200 k-points, spin-polarised): 2.2 min on 16 vCPUs (AMD EPYC)."]}}